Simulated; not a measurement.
{"step": "cyclo[C(CHCH2)CHCHCHCH]* + O* → cyclo[C(CHCH)CHCHCHCH]* + OH*", "face": "Mo(110)", "about": "Part of a network of reactions for the thermal atomic layer deposition of Mo on itself. The slab was cut from the crystal at rev-vdW-DF2's lattice (a = 3.149 Å), and is 6.7 Å thick, with its lowest 50% of atoms held. In rev-vdW-DF2's tests of this slab with Cl, CO and an adatom, a finer k-mesh than the energies' moved an energy of adsorption by up to 0.03 eV (1.5%), a wider cell (where the site was the same) by 0.02 eV (0.8%), and more held layers by 0.02 eV (0.9%), where the percentages are of those energies' mean size. ", "method": "Plane-wave PAW DFT in our DFT code. rev-vdW-DF2 made the structures and vibrations, from starts that learned potentials proposed, and r²SCAN+rVV10, optB88-vdW and RPBE are single points on those structures. optB88-vdW is close kin to rev-vdW-DF2, so their agreement shows little, and RPBE has no dispersion, so it binds large fragments too weakly. A star marks what is adsorbed. Each fragment is alone in its cell on a clean face, where a film that grows is crowded and rough. Energies are electronic, with no zero-point energy unless they say so. The slab is Mo64, with its lowest 32 atoms held, in a cell of 1.12 nm² by 22.5 Å, with a dipole correction. Its k-mesh is 2×2 shifted for structures and 3×3 for energies, which are extrapolated from a Gaussian smearing of 0.2 eV. Each energy had a search for lower electronic states. rev-vdW-DF2's also tested for a magnet, and the other methods have spin only where it found one. Wavenumbers are with the slab held still, so by the reduced mass the stretch of a bond to one of its atoms is too low, by up to about half where that atom is much the lighter. Reactants and products are each at their lowest found, and apart, from runs that aren't among those timed here. Atoms count as bonded within 1.22 times the sum of their covalent radii plus 0.1 Å, and hollows of different stacking aren't told apart.", "search": "The learned potential PET-MAD began 18 scans and 40 guesses with the bonds half made, and refined the lowest, which it also tried at 24 other places. Another learned potential climbed from 32 copies of the lowest tops. DFT tried 3 of the lowest paths, and a lower one may exist. Moves between sites and conformers are taken to be faster than the step. One calculator jumped between all these structures, which is the likely cause of any warning on its trajectory's energy.", "known_errors": ["Against 15 barriers of small molecules on Ru, Rh, Ir and NiAl, derived from measurements (three are those of functionals that match molecular beams, one of them RPBE), the mean absolute error was 0.41 eV (46% of the mean size) in rev-vdW-DF2, 0.50 (55%) in r²SCAN+rVV10, 0.35 (39%) in optB88-vdW and 0.16 (18%) in RPBE. On average rev-vdW-DF2 put the 7 from the gas 0.56 eV (77%) too low, the 5 splittings on the surface 0.29 eV (31%) too low and the 3 recombinations 0.28 eV (22%) too high. In rev-vdW-DF2, 29 differences between them of over 0.2 eV (0.87 on average) were 58% off, and 86% had the right sign. So rev-vdW-DF2 missed our pass mark (0.2 eV and 25%, with differences under 50% off and 85% right in sign). RPBE met it. Trends between faces are barely tested. No measured case had a halogen, a precursor or a large ligand, or was on Mo or a silicide.", "A random 162 steps were searched again on PET-MAD alone, about three times as hard and from another seed. In rev-vdW-DF2 its top was over 0.1 eV lower (about 14% of a typical barrier) in 24, and that much higher in 11. Only 10 of the lower ones were converged saddles that lead to the products, and those were at most 0.5 eV lower.", "As a test of the program alone, VASP made r²SCAN+rVV10 single points on the same structures for 1099 steps of smaller fragments without spin. Its barriers differed from our DFT code's by a mean 0.004 eV (0.6% of their mean size), and by at most 0.03."], "outcome": "The top is a saddle that was converged on DFT's forces, with a negative curvature along its mode. DFT relaxations from its two sides gave the structures before and after it. Those could stop at 0.05 eV/Å, so either may be a shelf and no true minimum.", "top_above_the_reactants_eV": {"rev-vdW-DF2": 1.32, "r²SCAN+rVV10": 1.39, "optB88-vdW": 1.4, "RPBE": 1.4, "range": "0.08 eV, 6% of their mean size (0.08 eV without RPBE)"}, "reaction_energy_eV": {"rev-vdW-DF2": 0.73, "r²SCAN+rVV10": 0.72, "optB88-vdW": 0.79, "RPBE": 0.79, "range": "0.07 eV, 9% of their mean size (0.07 eV without RPBE)", "signs": "agree"}, "rates": {"about": "By transition-state theory, at kT/h over the highest in free energy of the top and the two sides, with no tunnelling, diffusion or count of equivalent paths. Where two fragments meet, a constant is per site, and is to be multiplied by both coverages. The adsorbate's atoms vibrate harmonically on a rigid slab, with imaginary modes and those under 50 cm⁻¹ raised to that, which understates the entropy of what is loosely bound.", "°C": [200, 300, 400], "forward": {"rev-vdW-DF2_zero_point_change_to_the_top_eV": -0.13, "rev-vdW-DF2_prefactor_over_the_top_at_300_°C_per_s": "5.7e+12", "log10_rate_constant_per_s": {"rev-vdW-DF2": [0.1, 2.3, 3.9], "r²SCAN+rVV10": [-0.6, 1.7, 3.4], "optB88-vdW": [-0.8, 1.6, 3.3], "RPBE": [-0.7, 1.7, 3.3], "range": [0.9, 0.7, 0.6], "range_without_RPBE": [0.9, 0.7, 0.6]}}, "backward": {"rev-vdW-DF2_zero_point_change_to_the_top_eV": -0.1, "rev-vdW-DF2_prefactor_over_the_top_at_300_°C_per_s": "4.2e+12", "log10_rate_constant_per_s": {"rev-vdW-DF2": [7.4, 8.3, 9.0], "r²SCAN+rVV10": [6.5, 7.6, 8.3], "optB88-vdW": [7.1, 8.1, 8.8], "RPBE": [7.2, 8.1, 8.8], "range": [0.9, 0.7, 0.7], "range_without_RPBE": [0.9, 0.7, 0.7]}}}, "in_rev-vdW-DF2": {"apart": {"cyclo[C(CHCH2)CHCHCHCH]*": "C to 3 Mo; C to 1 Mo (×4); C to 2 Mo (×2)", "O*": "O to 3 Mo", "cyclo[C(CHCH)CHCHCHCH]*": "C to 3 Mo; C to 2 Mo (×3); C to 1 Mo (×3)", "OH*": "O to 3 Mo"}, "along_the_path": {"before": {"eV_against_the_top_on_the_structures_mesh": -1.29, "parting_C1–H2_Å": 1.11, "forming_H2–O15_Å": 2.31, "bonded": "C to 3 Mo; C to 1 Mo (×4); C to 2 Mo (×2); O to 3 Mo"}, "top": {"eV_against_the_top_on_the_structures_mesh": 0.0, "parting_C1–H2_Å": 1.57, "forming_H2–O15_Å": 1.21, "bonded": "C to 3 Mo; H to 1 Mo (×2); C to 1 Mo (×4); C to 2 Mo (×2); O to 3 Mo"}, "after": {"eV_against_the_top_on_the_structures_mesh": -0.35, "parting_C1–H2_Å": 2.89, "forming_H2–O15_Å": 0.97, "bonded": "C to 3 Mo; H to 1 Mo; C to 1 Mo (×4); C to 2 Mo (×2); O to 3 Mo"}}, "at_the_top": {"bonds_to_the_slab_Å": {"C1–Mo(s)": [2.2, 2.34, 2.35], "H2–Mo(s)": [2.0], "H3–Mo(s)": [2.03], "C4–Mo(s)": [2.2], "C6–Mo(s)": [2.5], "C7–Mo(s)": [2.26], "C9–Mo(s)": [2.51, 2.52], "C11–Mo(s)": [2.41, 2.55], "C13–Mo(s)": [2.21], "O15–Mo(s)": [2.12, 2.12, 2.24]}, "own_bonds_Å": {"C1–H3": 1.16, "C1–C4": 1.47, "C4–C6": 1.45, "C6–C7": 1.47, "C7–C9": 1.46, "C9–C11": 1.47, "C6–C13": 1.46, "C11–C13": 1.46, "H2–O15": 1.21}, "bader_charge_e": -2.29, "bader_charges_e": {"C1": -0.65, "C4": -0.17, "C6": -0.11, "C7": -0.2, "C9": -0.23, "C11": -0.23, "C13": -0.21, "O15": -1.12}, "work_function_eV": {"clean": 4.84, "with_it": 4.21}, "d_band_centre_of_the_bonded_atoms_when_clean_eV": -0.21, "largest_move_of_a_slab_atom_Å": 0.13, "wavenumbers_cm-1": "1388i 129 166 187 231 309 312 331 343 365 432 449 512 548 561 577 632 655 679 727 732 768 787 863 880 927 961 1017 1055 1110 1139 1177 1210 1231 1262 1277 1302 1360 1469 2347 3054 3068 3075 3089 3093", "structure_Å": "C1 0.00 0.00 1.64; H2 0.65 -1.41 1.85; H3 -1.02 -0.44 1.96; C4 0.26 1.31 2.24; H5 1.20 1.51 2.78; C6 -0.79 2.30 2.25; C7 -0.63 3.77 2.28; H8 0.20 4.26 2.81; C9 -1.96 4.36 2.20; H10 -2.20 5.33 2.64; C11 -2.93 3.26 2.17; H12 -3.94 3.36 2.58; C13 -2.21 1.99 2.27; H14 -2.62 1.12 2.79; O15 0.86 -2.53 1.41; Mo(s) -1.57 -0.68 0.03; Mo(s) 0.30 1.72 0.08; Mo(s) 1.31 -0.80 0.06; Mo(s) -0.58 4.37 0.10; Mo(s) -3.32 4.39 0.08; Mo(s) -2.49 1.85 0.09; Mo(s) -0.60 -3.28 0.07; Mo(s) 2.23 -3.36 0.03"}}, "run_times": ["a search for a fragment's poses with the learned potential PET-MAD (78 atoms): 414 s on 16 vCPUs (AMD EPYC).", "a search for a step's saddles with the learned potential PET-MAD (79 atoms): 808 s on 16 vCPUs (Intel Xeon).", "rev-vdW-DF2 search for a saddle and its ends in our DFT code, with the learned potential PET-MAD choosing the steps, 2 runs (79 atoms): 558 to 631 s each on 16 vCPUs (AMD EPYC, Intel Xeon).", "rev-vdW-DF2 relaxation of a slab in our DFT code (64 atoms): 29 s on 16 vCPUs (AMD EPYC).", "rev-vdW-DF2 single point on a slab in our DFT code, with a search for lower electronic states, 3 runs (64 to 79 atoms): 19 to 377 s each on 16 vCPUs (AMD EPYC).", "r²SCAN+rVV10 single point on a slab in our DFT code, with a search for lower electronic states, 2 runs (64 to 79 atoms): 123 to 253 s each on 16 vCPUs (AMD EPYC, Intel Xeon).", "optB88-vdW single point on a slab in our DFT code, with a search for lower electronic states, 2 runs (64 to 79 atoms): 37 to 84 s each on 16 vCPUs (AMD EPYC, Intel Xeon).", "RPBE single point on a slab in our DFT code, with a search for lower electronic states, 2 runs (64 to 79 atoms): 32 to 39 s each on 16 vCPUs (AMD EPYC).", "searches for saddles and their ends with a learned potential, and not DFT (79 atoms): 12 s on one shared H100.", "rev-vdW-DF2 force constants of an adsorbate by finite differences in our DFT code, 3 runs (79 atoms): 443 to 997 s each on 16 vCPUs (AMD EPYC, Intel Xeon)."]}